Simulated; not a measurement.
{"formula": "CaAuAl6", "space_group": "P4/mmm", "property": "electric field gradients and quadrupole couplings", "method": {"name": "r²SCAN", "program": "dft", "known_error": "These runs use's own PAW data, which differ from the ground state's."}, "notes": ["The gradients are for atoms at rest. Vzz is the tensor's principal value of largest size. A coupling is the size of eQVzz/h, for the isotope's tabulated quadrupole moment Q (Stone, IAEA, INDC(NDS)-0833, 2021). A site's number counts its element's sites in the structure's order.", "Spin–orbit coupling is left out, which can move the gradients at and beside Au. In our tests it moved some heavy elements' by next to nothing, and Bi's in Bi₂Se₃ by over half."], "caution": "Some of these results are doubtful; see the notes after them.", "structure": {"cell": {"a": 4.25, "c": 8.749}, "sites": [["Ca", "1a", 0, 0, 0], ["Au", "1b", 0, 0, 0.5], ["Al", "2h", 0.5, 0.5, 0.1465], ["Al", "4i", 0, 0.5, 0.3272]], "relaxed_in": "r²SCAN", "starting_structure": "a calculated one from the Alexandria database"}, "values": {"sites": {"Ca": {"Vzz_1e21_V_per_m2": 1.18, "asymmetry": 0.0, "isotope": "43Ca", "quadrupole_coupling_size_MHz": 1.16, "highest_NQR_line_MHz": 0.249}, "Au": {"Vzz_1e21_V_per_m2": -0.26, "asymmetry": 0.0, "Vzz_axis": "along c", "isotope": "197Au", "quadrupole_coupling_size_MHz": 3.44, "highest_NQR_line_MHz": 1.72}, "Al1": {"Vzz_1e21_V_per_m2": -0.87, "asymmetry": 0.0, "isotope": "27Al", "quadrupole_coupling_size_MHz": 3.07, "highest_NQR_line_MHz": 0.921}, "Al2": {"Vzz_1e21_V_per_m2": 0.85, "asymmetry": 0.39, "isotope": "27Al", "quadrupole_coupling_size_MHz": 3.02, "highest_NQR_line_MHz": 0.881}}}, "ground_state": {"method": "r²SCAN", "program": "dft", "energy_above_hull_meV_per_atom": 18, "magnetic_order": "none"}, "notes_on_the_results": {"notes": ["By Löwdin's projections in the DFT code, Au's d orbitals hold 9.49 electrons, and dxy + dx²−y² − (dxz + dyz)/2 − dz² is −0.01, with z along the axis of Vzz. These counts move charge from anions to cations, so they compare only between sites with like neighbours, and to about 0.03 electron. A positive imbalance makes Vzz more positive, but uneven p orbitals, which aren't counted, often outweigh it.", "The gradient at Au is less sure than the known error says. Those of linear gold(I) were 11 to 38% too small, and those of square-planar gold(III) up to 1.9 mm/s off, most of all where the measured one is near zero.", "At Ca, Al1 and Al2, a coarser mesh of k-points may change the gradient by up to a quarter, or by 0.04 × 10²¹ V/m² where it is small."]}, "run_times": {"this_property": ["r²SCAN single point with electric field gradients (8 atoms, 2,560 k-points): 88 s on 4 vCPUs (Intel Xeon).", "r²SCAN single point with electric field gradients on a coarser k-mesh as a check (8 atoms, 1,210 k-points): 29 s on 4 vCPUs (Intel Xeon).", "r²SCAN single point (8 atoms, 512 k-points): 9 s on 4 vCPUs (AMD EPYC).", "Together these used 8.4 vCPU-minutes."]}}